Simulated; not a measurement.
{"formula": "BaAg2Zn", "space_group": "R3m", "property": "Bader charges", "method": {"name": "r²SCAN, with Bader's analysis of the density", "program": "our DFT code", "known_error": "In our tests on over 100 crystals, our DFT code's and VASP's mean charges of an element differed by 0.01 e in the median, and by about 0.3 e at most, in perchlorates, where our DFT code's match a calculation with all the electrons."}, "notes": ["Sites are numbered by element in the order of the structure's list, and are given only where an element's atoms differ by 0.05 e or more.", "A Bader charge is not an oxidation state: in a salt it's usually smaller, and in an alloy it also counts how the atoms share the space.", "Our own script averages the atoms' charges, and gives any maximum of the density on a bond between two like atoms of a non-metal or metalloid to those atoms.", "Electrons between the atoms, as in an electride, count as an atom's unless the density has a maximum there."], "caution": "The crystal's structure or ground state is in some doubt; see the notes after the results.", "values": {"mean_charges_e": {"Ba": 1.23, "Ag": -0.53, "Zn": -0.16}, "charges_of_unlike_sites_e": {"Ag1": -0.56, "Ag2": -0.51}, "mean_basin_volumes_Å3": {"Ba": 31.0, "Ag": 26.6, "Zn": 21.6}}, "structure": {"cell": {"a": 4.659, "c": 16.9}, "sites": [["Ba", "3a", 0, 0, 0], ["Ag", "3a", 0, 0, 0.1955], ["Ag", "3a", 0, 0, 0.4869], ["Zn", "3a", 0, 0, 0.8028]], "relaxed_in": "r²SCAN", "starting_structure": "a calculated one from the Alexandria database"}, "ground_state": {"method": "r²SCAN", "program": "our DFT code", "energy_above_hull_meV_per_atom": 61, "magnetic_order": "none"}, "notes_on_the_results": {"notes": ["The remaining notes are on the crystal's structure and ground state.", "Another structure of this formula, one from OQMD in space group R-3m, lies 15 meV per atom below the crystal."]}, "run_times": {"this_property": ["Our DFT code, r²SCAN single point with Bader charges (4 atoms, 1,960 k-points): 39 s on 4 vCPUs (Intel Xeon)."]}}